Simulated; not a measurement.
{"formula": "ScAsO3", "space_group": "C2/c", "property": "elastic stiffness", "method": {"name": "r²SCAN, from the stresses under strains of about 1% with the atoms relaxed, at 0 K", "program": "dft", "known_error": "In our tests of r²SCAN on semiconductors and insulators without moments, the bulk modulus was typically 6% from the measured one (167 crystals), and the shear modulus 4%, mostly too high (57)."}, "notes": ["The constants are the independent ones, in Voigt's notation, with x along a and y in the plane of a and b.", "The first three moduli are a polycrystal's, as Hill's means of Reuss's and Voigt's bounds, and they give the sound speeds and the Debye temperature. The hydrostatic bulk modulus is a single crystal's, in the limit of zero pressure. The minimum conductivity is Cahill's estimate of what vibrations alone would carry in the same solid fully disordered, at high temperature, and isn't the crystal's.", "An elastically stable crystal can still have unstable vibrations.", "The remaining notes are on the crystal's structure and ground state.", "The gap in r²SCAN is typically 20 to 30% too narrow, by our tests."], "caution": "The crystal's structure or ground state is in some doubt; see the notes after the results.", "values": {"bulk_modulus_GPa": 83.0, "shear_modulus_GPa": 46.4, "young_modulus_GPa": 117, "poisson_ratio": 0.26, "elastically_stable": true, "elastic_constants_GPa": {"C11": 169, "C12": 39.2, "C13": 70.0, "C22": 102, "C23": 56.1, "C33": 188, "C44": 50.3, "C55": 56.6, "C66": 36.4, "C15": -4.9, "C25": 12.4, "C35": -12.6, "C46": -0.5}, "density_g_per_cm3": 4.08, "hydrostatic_bulk_modulus_GPa": 78.3, "bulk_modulus_bounds_GPa": [78.3, 87.7], "shear_modulus_bounds_GPa": [44.5, 48.2], "universal_anisotropy_index": 0.54, "bulk_over_shear_modulus": 1.79, "young_moduli_along_x_y_z_GPa": [139, 78.4, 137], "linear_compressibilities_along_x_y_z_per_TPa": [3.41, 7.67, 1.7], "longitudinal_sound_speed_km_per_s": 5.96, "transverse_sound_speed_km_per_s": 3.37, "mean_sound_speed_km_per_s": 3.75, "debye_temperature_K": 467, "minimum_lattice_thermal_conductivity_W_per_m_K": 1.2}, "structure": {"cell": {"a": 9.754, "b": 5.909, "c": 9.91, "beta": 106.75}, "sites": [["Sc", "4c", 0.25, 0.25, 0], ["Sc", "4e", 0, 0.2393, 0.25], ["As", "8f", 0.1546, 0.3842, 0.656], ["O", "8f", 0.089, 0.334, 0.0922], ["O", "8f", 0.1563, 0.4682, 0.8297], ["O", "8f", 0.1682, 0.0322, 0.3554]], "relaxed_in": "r²SCAN", "starting_structure": "a guess, made by putting other elements into another crystal's structure, and relaxing or resizing it with learned potentials"}, "ground_state": {"method": "r²SCAN", "program": "dft", "energy_above_hull_meV_per_atom": 34, "magnetic_order": "none"}, "notes_on_the_results": {"notes": ["The remaining notes are on the crystal's structure and ground state.", "Another structure of this formula, one from Alexandria in space group R3m, lies 5 meV per atom below the crystal."]}, "run_times": {"this_property": ["r²SCAN relaxation in a fixed cell for the elastic constants, 9 runs (20 atoms, 64 k-points): from 8 s (1 step) to 26 s (6 steps) on 16 vCPUs (Intel Xeon), summing to 2.8 min."]}}